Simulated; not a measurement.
{"formula": "Sc3Ni8Ge", "space_group": "R3m", "property": "Bader charges", "method": {"name": "r²SCAN, with Bader's analysis of the density", "program": "our DFT code", "known_error": "In our tests on over 100 crystals, our DFT code's and VASP's mean charges of an element differed by 0.01 e in the median, and by about 0.3 e at most, in perchlorates, where our DFT code's match a calculation with all the electrons."}, "notes": ["Sites are numbered by element in the order of the structure's list, and are given only where an element's atoms differ by 0.05 e or more.", "A Bader charge is not an oxidation state: in a salt it's usually smaller, and in an alloy it also counts how the atoms share the space.", "Our own script averages the atoms' charges, and gives any maximum of the density on a bond between two like atoms of a non-metal or metalloid to those atoms.", "Electrons between the atoms, as in an electride, count as an atom's unless the density has a maximum there."], "structure": {"cell": {"a": 4.814, "c": 23.431}, "sites": [["Sc", "3a", 0, 0, 0], ["Sc", "3a", 0, 0, 0.1288], ["Sc", "3a", 0, 0, 0.5141], ["Ni", "3a", 0, 0, 0.3161], ["Ni", "3a", 0, 0, 0.8166], ["Ni", "9b", 0.1659, 0.8341, 0.4005], ["Ni", "9b", 0.1674, 0.8326, 0.9], ["Ge", "3a", 0, 0, 0.6417]], "relaxed_in": "r²SCAN", "starting_structure": "a calculated one from the Alexandria database"}, "values": {"mean_charges_e": {"Sc": 1.54, "Ni": -0.54, "Ge": -0.28}, "charges_of_unlike_sites_e": {"Ni1": -0.35, "Ni2": -0.65, "Ni3": -0.59, "Ni4": -0.53}, "mean_basin_volumes_Å3": {"Sc": 10.4, "Ni": 13.6, "Ge": 17.2}}, "ground_state": {"method": "r²SCAN", "program": "our DFT code", "energy_above_hull_meV_per_atom": 69, "magnetic_order": "none"}, "run_times": {"this_property": ["Our DFT code, r²SCAN single point with Bader charges (12 atoms, 700 k-points): 2.2 min on 4 vCPUs (Intel Xeon)."]}}